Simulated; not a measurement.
{"formula": "VF4", "space_group": "I4/mmm", "property": "magnetic ground state among collinear orders", "method": {"name": "r²SCAN+U+rVV10 (U = 1 eV on V)", "program": "dft", "known_error": "On oxides and halides with a U in our tests, it told rightly whether a magnet has a net moment or is an antiferromagnet in 158 of 184, missed measured ordered moments by 0.3 μB on average, and gave an order to 10 of 11 that really have none. Its competing phases and elements may have used any of our builds. Put on one zero, their energies agreed within 0.13 meV per atom in nine of ten, but about one magnetic run in fifty ended in another state."}, "notes": ["The moments are spins alone, and a site's is that within a sphere whose radius is about 0.4 of its atom's shortest bond.", "A label such as F2 counts that element's sites, in the structure's order.", "In our tests on five chlorides and bromides, the gap in r²SCAN with a U was up to 1.5 eV too narrow. We have tested no fluoride, whose gap may be several eV too narrow.", "A U can give moments to a compound with one d electron that really has none, as it does the metal SrVO₃, and VO₂, whose ions really pair."], "caution": "Some of these results are doubtful; see the notes after them.", "structure": {"cell": {"a": 3.835, "c": 7.966}, "sites": [["V", "2a", 0, 0, 0], ["F", "4c", 0, 0.5, 0], ["F", "4e", 0, 0, 0.2174]], "relaxed_in": "r²SCAN+U+rVV10 (U = 1 eV on V)", "starting_structure": "a calculated one from the Open Quantum Materials Database"}, "values": {"magnetic_order": "antiferromagnetic", "kind_of_order_is_decided_in_this_method": true, "net_moment_μB_per_formula_unit": 0.0, "site_moments_μB": {"V": [0.76, -0.76], "F2": [0.04, -0.04]}, "list_of_orders": [{"order": "the ground state's order (spins opposed in all of the V–V pairs at 3.84 Å and half at 4.82 Å)", "energy_meV_per_magnetic_atom": -31}, {"order": "spins opposed in half of the V–V pairs at 3.84 Å and half at 4.82 Å", "energy_meV_per_magnetic_atom": -16.0}, {"order": "spins opposed in none of the V–V pairs at 3.84 Å and all at 4.82 Å", "energy_meV_per_magnetic_atom": 0.0}, {"order": "parallel spins", "energy_meV_per_magnetic_atom": 0}]}, "ground_state": {"method": "r²SCAN+U+rVV10", "program": "dft", "energy_above_hull_meV_per_atom": 0}, "notes_on_the_results": {"notes": ["By their coarse meshes of k-points, the list's energies can be several meV off.", "Spins are opposed in all of the V–V pairs at 3.83 Å and in half at 4.82 Å. The spins form alternating (110) layers, 2.7 Å apart. The pairs that F bridges at over 140° are V–F–V at 3.83 Å (180°), all opposed.", "This is the lowest state found from nine collinear starts. The list's distances and energies, per V, are from rougher runs with fewer k-points, on the structure relaxed from parallel spins. With the two compared states relaxed and with the full k-points, this state lies 31 meV per V below parallel spins. The list leaves out the state without moments, which lies at +670.", "The electrons with a U may settle in several states, and this is the lowest that a search found in this cell."]}}